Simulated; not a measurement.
{"material": "amorphous Dy₀.₈Mg₀.₂O₁.₄ on InP", "family": "amorphous insulators on silicon, germanium and other cubic channels", "design": {"channel": "InP", "host": "Dy", "guest": "Mg", "share": 0.2, "nitrogen": 0}, "what": "one periodic stack of amorphous Dy₀.₈Mg₀.₂O₁.₄ and InP(001), with two interfaces", "formula": "Dy48In48Mg12O96P40", "method": "A stack is periodic, with two abrupt interfaces on InP(001), and has no native oxide, interlayer, hydrogen or fixed charge. Both of the channel's faces end in In. The insulator has just enough extra anions to take the electrons of the faces' cut bonds. The insulator was melted and quenched between the faces by the learned potential PET-MAD, with every mass set to 25 u, under restraints that keep the channel whole, its back bonds free of anions, the anions apart and the film unpolarised. Then r²SCAN relaxed it for up to about eight steps at one k-point, with the channel's inner planes held, and lined up the two sides by the potentials at their atoms. The insulator's edges are medians over 6 cells of the glass alone, which PET-MAD quenched and r²SCAN relaxed. They are from PBE0 with 1/ε∞ of exact exchange, in one snapshot of PET-MAD's zero-point and 300 K vibrations. The channel's edges are HSE06's at r²SCAN's lattice, with the valence edge raised as spin–orbit coupling raises r²SCAN's. The code is our DFT code, but for the channel's lattice and spin–orbit shift and the glass's ε∞, which are VASP's.", "check_against_measurements": {"summary": "This method failed its check, against internal photoemission from one group on 12 channels and photoemission from seven groups on silicon. Between channels, a change in the insulator's conduction edge over the channel's valence edge was 0.68 eV off (root mean square), where 0.5 was allowed and predicting no change gives 0.70. A change of insulator was 0.69 eV off for electrons, against 0.64, and 0.87 for holes, against 0.92. Without silica, both were about twice as far off as predicting no change. Against internal photoemission, the conduction edges of insulators other than silica lay 0.5 eV too low on silicon, on average, and 0.5 eV too high on germanium. Barriers for holes were 0.7 eV too high on average, and Al₂O₃'s and HfO₂'s on silicon 0.9 to 2.3 eV too high. Nine of the alloy channels weren't compared, SiGe among them. The channel's gap, which the barrier for electrons subtracts, is unchecked, as are the density, the permittivity and the bonds.", "properties": {}}, "known_limit": "Where our DFT code holds a lanthanide's 4f shell in the core, it uses pslibrary's PAW files with an added f projector. That projector was set by agreement with VASP, so a repeat in VASP isn't wholly independent.", "caveats": ["The potential feels no long-range field, and it sets where the ions near the interface end up, and so the interface's dipole. Melting eight pairs again in r²SCAN moved their mean barriers by up to 0.7 eV, and the standard errors leave that out.", "A stack has a gap if r²SCAN gives it over 0.3 eV at its one k-point. The others are averaged in, and the mean is unsound if they are the majority.", "The learned potential treated Dy as Y. DFT has Dy with its 4f shell in the core, so the edges leave out any 4f levels.", "By our own rule, a cell is partly crystallised if its cations' strongest Bragg peak is over half a perfect crystal's. Glassy ones have 0.15 to 0.4 of it, and some lie between.", "The hybrid's gaps of these glasses can miss those of real films by about 2 eV either way. Silica's is 9.9 eV against a measured 8.9 (Afanas'ev and Stesmans, 2000)."], "this_stack": {"electron_barrier_ev": 2.185, "hole_barrier_ev": 1.907, "r2scan_gap_at_one_k_point_ev": 1.687}, "mean_of_all_stacks": {"electron_barrier_ev": 2.198, "hole_barrier_ev": 1.894, "percent_with_a_gap": 100.0}, "partly_crystallised": false, "strongest_bragg_peak_of_the_cations": 0.404, "mean_atom_of_the_channel_faces": {"bonds_to_insulator_anions": 2.438, "bonds_to_insulator_cations": 0.125, "bonds_along_the_face": 0.0, "share_with_under_four_bonds": 0.062}, "largest_force_left_ev_angstrom": 0.06, "quench_ps": 13.8, "structure_from_learned_potential": {"lattice_angstrom": [[11.81, 0.0, 0.0], [0.0, 11.81, 0.0], [0.0, 0.0, 33.132]], "sites_fractional": [["In", 0.0212, 0.0182, 0.4395], ["In", 0.2682, 0.2409, 0.4415], ["In", 0.0313, 0.5199, 0.4521], ["In", 0.2766, 0.7625, 0.4477], ["In", 0.5045, 0.032, 0.4446], ["In", 0.7521, 0.2431, 0.4461], ["In", 0.5092, 0.5116, 0.4438], ["In", 0.7564, 0.7316, 0.4623], ["P", 0.1342, 0.38, 0.4039], ["P", 0.3844, 0.1288, 0.3917], ["P", 0.1401, 0.8775, 0.4016], ["P", 0.3841, 0.6331, 0.3999], ["P", 0.6325, 0.3774, 0.4031], ["P", 0.878, 0.1291, 0.3992], ["P", 0.6357, 0.8749, 0.4094], ["P", 0.8809, 0.626, 0.4079], ["In", 0.0057, 0.2579, 0.3571], ["In", 0.2523, 0.0003, 0.3539], ["In", 0.0027, 0.7522, 0.359], ["In", 0.2541, 0.5048, 0.357], ["In", 0.5104, 0.2612, 0.3541], ["In", 0.7493, 0.9969, 0.3582], ["In", 0.512, 0.762, 0.358], ["In", 0.7576, 0.5057, 0.3582], ["P", 0.125, 0.125, 0.3119], ["P", 0.375, 0.375, 0.3119], ["P", 0.125, 0.625, 0.3119], ["P", 0.375, 0.875, 0.3119], ["P", 0.625, 0.125, 0.3119], ["P", 0.875, 0.375, 0.3119], ["P", 0.625, 0.625, 0.3119], ["P", 0.875, 0.875, 0.3119], ["In", 0.0, 0.0, 0.2673], ["In", 0.25, 0.25, 0.2673], ["In", 0.0, 0.5, 0.2673], ["In", 0.25, 0.75, 0.2673], ["In", 0.5, 0.0, 0.2673], ["In", 0.75, 0.25, 0.2673], ["In", 0.5, 0.5, 0.2673], ["In", 0.75, 0.75, 0.2673], ["P", 0.125, 0.375, 0.2228], ["P", 0.375, 0.125, 0.2228], ["P", 0.125, 0.875, 0.2228], ["P", 0.375, 0.625, 0.2228], ["P", 0.625, 0.375, 0.2228], ["P", 0.875, 0.125, 0.2228], ["P", 0.625, 0.875, 0.2228], ["P", 0.875, 0.625, 0.2228], ["In", 0.0, 0.25, 0.1782], ["In", 0.25, 0.0, 0.1782], ["In", 0.0, 0.75, 0.1782], ["In", 0.25, 0.5, 0.1782], ["In", 0.5, 0.25, 0.1782], ["In", 0.75, 0.0, 0.1782], ["In", 0.5, 0.75, 0.1782], ["In", 0.75, 0.5, 0.1782], ["P", 0.125, 0.125, 0.1337], ["P", 0.375, 0.375, 0.1337], ["P", 0.125, 0.625, 0.1337], ["P", 0.375, 0.875, 0.1337], ["P", 0.625, 0.125, 0.1337], ["P", 0.875, 0.375, 0.1337], ["P", 0.625, 0.625, 0.1337], ["P", 0.875, 0.875, 0.1337], ["In", 0.0034, 0.9959, 0.0922], ["In", 0.2462, 0.2521, 0.0877], ["In", 0.999, 0.5003, 0.0871], ["In", 0.2534, 0.7483, 0.0882], ["In", 0.4971, 0.002, 0.087], ["In", 0.7506, 0.2491, 0.0893], ["In", 0.4968, 0.5074, 0.0881], ["In", 0.7502, 0.7461, 0.0877], ["P", 0.1323, 0.3843, 0.041], ["P", 0.3588, 0.1164, 0.0383], ["P", 0.1163, 0.8705, 0.0455], ["P", 0.3752, 0.6305, 0.0406], ["P", 0.6331, 0.3816, 0.0443], ["P", 0.883, 0.1194, 0.0478], ["P", 0.6292, 0.8788, 0.0426], ["P", 0.8632, 0.6129, 0.0416], ["In", 0.0018, 0.2476, 0.0041], ["In", 0.1916, 0.0118, 0.9936], ["In", 0.9971, 0.7376, 0.0002], ["In", 0.2434, 0.5162, 0.988], ["In", 0.4693, 0.2849, 0.0128], ["In", 0.7872, 0.9752, 0.0025], ["In", 0.511, 0.7542, 0.9964], ["In", 0.7435, 0.496, 0.9864], ["O", 0.976, 0.4347, 0.6506], ["O", 0.5547, 0.3857, 0.7185], ["Dy", 0.5041, 0.2674, 0.7652], ["O", 0.0419, 0.5067, 0.7761], ["O", 0.1883, 0.4227, 0.9306], ["Dy", 0.1236, 0.1695, 0.8963], ["Dy", 0.0675, 0.8945, 0.7478], ["Dy", 0.8369, 0.1679, 0.7572], ["O", 0.6182, 0.8491, 0.7848], ["O", 0.8421, 0.7779, 0.794], ["Mg", 0.3273, 0.3404, 0.9243], ["Dy", 0.9439, 0.434, 0.7189], ["Dy", 0.3177, 0.5585, 0.6512], ["Dy", 0.8041, 0.5085, 0.6317], ["Dy", 0.7735, 0.4774, 0.5206], ["O", 0.1358, 0.6607, 0.4688], ["O", 0.9282, 0.6532, 0.6082], ["Dy", 0.4721, 0.5183, 0.8248], ["O", 0.1792, 0.0022, 0.7028], ["O", 0.8323, 0.5677, 0.6955], ["Dy", 0.0329, 0.0199, 0.5745], ["O", 0.6219, 0.3798, 0.5334], ["Dy", 0.7741, 0.7253, 0.923], ["O", 0.4315, 0.4123, 0.8838], ["Mg", 0.0997, 0.0634, 0.8174], ["O", 0.3751, 0.4021, 0.5498], ["Dy", 0.554, 0.3058, 0.6616], ["Dy", 0.5573, 0.7334, 0.6477], ["O", 0.4038, 0.6872, 0.6914], ["O", 0.6492, 0.5947, 0.8816], ["Dy", 0.04, 0.3817, 0.8302], ["O", 0.1033, 0.1445, 0.9655], ["O", 0.918, 0.8499, 0.6977], ["O", 0.8643, 0.3447, 0.4798], ["Mg", 0.2838, 0.7736, 0.937], ["O", 0.9108, 0.1351, 0.5372], ["Dy", 0.023, 0.2599, 0.5099], ["Dy", 0.2859, 0.2828, 0.5948], ["Dy", 0.2343, 0.5679, 0.8839], ["O", 0.7012, 0.8364, 0.6189], ["O", 0.2207, 0.4515, 0.8326], ["Dy", 0.0315, 0.7756, 0.5134], ["O", 0.1933, 0.4523, 0.6082], ["Dy", 0.9709, 0.6603, 0.8249], ["O", 0.6182, 0.3774, 0.8282], ["O", 0.6504, 0.3977, 0.9392], ["Dy", 0.7657, 0.8336, 0.7359], ["Mg", 0.8674, 0.1783, 0.8582], ["Dy", 0.663, 0.5349, 0.7189], ["O", 0.6387, 0.1268, 0.7644], ["Mg", 0.7625, 0.4016, 0.798], ["O", 0.3827, 0.3985, 0.4691], ["Dy", 0.7904, 0.745, 0.5693], ["O", 0.8395, 0.5524, 0.9316], ["Dy", 0.0608, 0.1217, 0.6726], ["O", 0.0865, 0.6113, 0.9697], ["O", 0.1196, 0.1503, 0.467], ["O", 0.4289, 0.6481, 0.871], ["O", 0.7322, 0.9901, 0.7017], ["O", 0.3567, 0.6805, 0.5099], ["O", 0.4425, 0.8205, 0.9439], ["O", 0.9492, 0.0241, 0.7793], ["Dy", 0.5056, 0.7891, 0.5069], ["O", 0.393, 0.8976, 0.4706], ["O", 0.1768, 0.232, 0.6458], ["O", 0.0298, 0.9332, 0.6333], ["O", 0.8742, 0.657, 0.5108], ["O", 0.6454, 0.121, 0.4764], ["O", 0.1443, 0.6477, 0.5514], ["O", 0.8185, 0.5396, 0.8271], ["Dy", 0.5042, 0.5468, 0.9261], ["Dy", 0.4801, 0.7454, 0.7519], ["O", 0.6942, 0.3483, 0.6213], ["Dy", 0.4773, 0.2793, 0.5156], ["Mg", 0.488, 0.8066, 0.8862], ["O", 0.9034, 0.7838, 0.8757], ["O", 0.4375, 0.1791, 0.8227], ["Dy", 0.2846, 0.7584, 0.5715], ["O", 0.739, 0.0914, 0.9595], ["Dy", 0.697, 0.0166, 0.901], ["O", 0.3278, 0.6102, 0.9433], ["O", 0.5912, 0.606, 0.7828], ["O", 0.9817, 0.0465, 0.8678], ["O", 0.7562, 0.0316, 0.8391], ["O", 0.38, 0.1464, 0.4823], ["O", 0.1638, 0.1624, 0.5545], ["Dy", 0.0389, 0.5146, 0.5805], ["O", 0.0728, 0.8167, 0.8136], ["Mg", 0.3013, 0.0465, 0.7414], ["O", 0.4206, 0.1527, 0.7243], ["O", 0.4232, 0.8975, 0.5553], ["O", 0.9065, 0.889, 0.5579], ["O", 0.6318, 0.7328, 0.7096], ["O", 0.6184, 0.5499, 0.652], ["Dy", 0.5409, 0.4873, 0.5871], ["O", 0.7808, 0.3822, 0.742], ["O", 0.874, 0.2779, 0.8104], ["O", 0.2086, 0.9802, 0.7835], ["O", 0.2204, 0.7323, 0.633], ["Dy", 0.2657, 0.8342, 0.8226], ["O", 0.4338, 0.6424, 0.6003], ["O", 0.1642, 0.9005, 0.5424], ["O", 0.4204, 0.3925, 0.6309], ["O", 0.3988, 0.3946, 0.9732], ["Dy", 0.5317, 0.0189, 0.5974], ["O", 0.6305, 0.6424, 0.968], ["Mg", 0.3657, 0.062, 0.8662], ["O", 0.1676, 0.8893, 0.9499], ["O", 0.7325, 0.2317, 0.8897], ["O", 0.4646, 0.9068, 0.65], ["Dy", 0.5436, 0.025, 0.7029], ["O", 0.4067, 0.9111, 0.7346], ["O", 0.0945, 0.4368, 0.5095], ["Dy", 0.0704, 0.8809, 0.8924], ["Dy", 0.6938, 0.7069, 0.8265], ["Dy", 0.5445, 0.2589, 0.8731], ["Dy", 0.2677, 0.5164, 0.5125], ["Mg", 0.8875, 0.9264, 0.8263], ["Dy", 0.2344, 0.5187, 0.7644], ["Dy", 0.7859, 0.0007, 0.5168], ["O", 0.8891, 0.3984, 0.5658], ["Mg", 0.299, 0.2963, 0.8303], ["Dy", 0.3004, 0.0363, 0.5277], ["O", 0.8813, 0.3463, 0.9722], ["O", 0.5382, 0.0739, 0.8837], ["Dy", 0.7995, 0.2248, 0.5875], ["Mg", 0.7544, 0.255, 0.9481], ["O", 0.4144, 0.1514, 0.5673], ["O", 0.3099, 0.2078, 0.8927], ["O", 0.6907, 0.8329, 0.5148], ["O", 0.7057, 0.5787, 0.5739], ["O", 0.0402, 0.5426, 0.8724], ["O", 0.9087, 0.1205, 0.626], ["Dy", 0.0067, 0.4629, 0.9326], ["O", 0.3332, 0.6679, 0.7878], ["O", 0.8659, 0.8403, 0.9686], ["O", 0.2008, 0.0027, 0.8676], ["O", 0.4255, 0.9101, 0.8429], ["O", 0.9806, 0.305, 0.8894], ["Mg", 0.1309, 0.3853, 0.6584], ["O", 0.1427, 0.2239, 0.829], ["O", 0.6566, 0.8327, 0.8851], ["O", 0.6136, 0.6221, 0.4792], ["O", 0.144, 0.7631, 0.7113], ["Dy", 0.8275, 0.9569, 0.6465], ["Dy", 0.2954, 0.8457, 0.6823], ["Dy", 0.7546, 0.4481, 0.883], ["O", 0.2069, 0.7538, 0.882], ["Dy", 0.036, 0.7561, 0.6565], ["O", 0.9697, 0.2321, 0.716], ["O", 0.5681, 0.1263, 0.6492], ["O", 0.6965, 0.0715, 0.571], ["Dy", 0.5788, 0.0112, 0.8136], ["O", 0.9317, 0.9124, 0.4781], ["O", 0.3777, 0.3985, 0.7847], ["O", 0.2071, 0.4797, 0.6993]]}, "structure_after_r2scan": {"lattice_angstrom": [[11.81, 0.0, 0.0], [0.0, 11.81, 0.0], [0.0, 0.0, 33.132]], "sites_fractional": [["In", 0.0184, 0.0169, 0.4413], ["In", 0.2644, 0.2409, 0.4423], ["In", 0.026, 0.519, 0.4526], ["In", 0.2717, 0.7589, 0.4497], ["In", 0.5, 0.0306, 0.4454], ["In", 0.747, 0.237, 0.4473], ["In", 0.5011, 0.5091, 0.445], ["In", 0.7459, 0.7261, 0.4633], ["P", 0.1308, 0.38, 0.4045], ["P", 0.3815, 0.1291, 0.3924], ["P", 0.1386, 0.877, 0.4028], ["P", 0.3793, 0.6324, 0.4003], ["P", 0.6286, 0.3754, 0.4045], ["P", 0.8759, 0.127, 0.3997], ["P", 0.6327, 0.8739, 0.4098], ["P", 0.8757, 0.625, 0.4087], ["In", 0.0037, 0.2563, 0.3578], ["In", 0.2511, 0.999, 0.3546], ["In", 0.0008, 0.7511, 0.3601], ["In", 0.2521, 0.5029, 0.3574], ["In", 0.5088, 0.2596, 0.3546], ["In", 0.7475, 0.9946, 0.3588], ["In", 0.5101, 0.7603, 0.3588], ["In", 0.7551, 0.5032, 0.359], ["P", 0.125, 0.125, 0.3119], ["P", 0.375, 0.375, 0.3119], ["P", 0.125, 0.625, 0.3119], ["P", 0.375, 0.875, 0.3119], ["P", 0.625, 0.125, 0.3119], ["P", 0.875, 0.375, 0.3119], ["P", 0.625, 0.625, 0.3119], ["P", 0.875, 0.875, 0.3119], ["In", 0.0, 0.0, 0.2673], ["In", 0.25, 0.25, 0.2673], ["In", 0.0, 0.5, 0.2673], ["In", 0.25, 0.75, 0.2673], ["In", 0.5, 0.0, 0.2673], ["In", 0.75, 0.25, 0.2673], ["In", 0.5, 0.5, 0.2673], ["In", 0.75, 0.75, 0.2673], ["P", 0.125, 0.375, 0.2228], ["P", 0.375, 0.125, 0.2228], ["P", 0.125, 0.875, 0.2228], ["P", 0.375, 0.625, 0.2228], ["P", 0.625, 0.375, 0.2228], ["P", 0.875, 0.125, 0.2228], ["P", 0.625, 0.875, 0.2228], ["P", 0.875, 0.625, 0.2228], ["In", 0.0, 0.25, 0.1782], ["In", 0.25, 0.0, 0.1782], ["In", 0.0, 0.75, 0.1782], ["In", 0.25, 0.5, 0.1782], ["In", 0.5, 0.25, 0.1782], ["In", 0.75, 0.0, 0.1782], ["In", 0.5, 0.75, 0.1782], ["In", 0.75, 0.5, 0.1782], ["P", 0.125, 0.125, 0.1337], ["P", 0.375, 0.375, 0.1337], ["P", 0.125, 0.625, 0.1337], ["P", 0.375, 0.875, 0.1337], ["P", 0.625, 0.125, 0.1337], ["P", 0.875, 0.375, 0.1337], ["P", 0.625, 0.625, 0.1337], ["P", 0.875, 0.875, 0.1337], ["In", 0.0022, 0.9967, 0.0921], ["In", 0.2465, 0.2505, 0.0871], ["In", 0.9961, 0.5025, 0.0861], ["In", 0.2541, 0.7469, 0.0885], ["In", 0.4958, 0.0026, 0.0862], ["In", 0.7498, 0.2489, 0.0892], ["In", 0.4957, 0.5076, 0.088], ["In", 0.7501, 0.7456, 0.0867], ["P", 0.1269, 0.38, 0.0408], ["P", 0.3553, 0.1135, 0.0368], ["P", 0.1137, 0.8668, 0.0465], ["P", 0.3692, 0.6249, 0.0403], ["P", 0.6301, 0.3804, 0.0442], ["P", 0.8776, 0.1153, 0.0473], ["P", 0.6238, 0.8748, 0.0417], ["P", 0.8622, 0.6152, 0.0394], ["In", 0.9958, 0.243, 0.0036], ["In", 0.1805, 0.0029, 0.9927], ["In", 0.9989, 0.7419, 0.9967], ["In", 0.2335, 0.5091, 0.9878], ["In", 0.4662, 0.2833, 0.0122], ["In", 0.7812, 0.9715, 0.0015], ["In", 0.5008, 0.7506, 0.9958], ["In", 0.735, 0.4924, 0.9859], ["O", 0.9687, 0.4361, 0.6515], ["O", 0.5434, 0.3825, 0.719], ["Dy", 0.4921, 0.2634, 0.7654], ["O", 0.0321, 0.502, 0.7762], ["O", 0.178, 0.4145, 0.9303], ["Dy", 0.1134, 0.1624, 0.8964], ["Dy", 0.056, 0.8905, 0.7484], ["Dy", 0.8255, 0.1669, 0.7572], ["O", 0.6082, 0.8445, 0.7846], ["O", 0.8339, 0.7731, 0.7922], ["Mg", 0.3174, 0.3323, 0.9251], ["Dy", 0.9327, 0.4323, 0.7199], ["Dy", 0.3086, 0.5542, 0.652], ["Dy", 0.7949, 0.5052, 0.6328], ["Dy", 0.7694, 0.4702, 0.5224], ["O", 0.1267, 0.6606, 0.4701], ["O", 0.9201, 0.6495, 0.6081], ["Dy", 0.4678, 0.5137, 0.8264], ["O", 0.1671, 0.9972, 0.7047], ["O", 0.8197, 0.5646, 0.6962], ["Dy", 0.0269, 0.0153, 0.5759], ["O", 0.6106, 0.3819, 0.5332], ["Dy", 0.762, 0.7203, 0.9239], ["O", 0.4211, 0.4042, 0.884], ["Mg", 0.09, 0.0568, 0.8181], ["O", 0.3623, 0.4012, 0.5512], ["Dy", 0.5482, 0.3078, 0.6615], ["Dy", 0.5461, 0.731, 0.6482], ["O", 0.3936, 0.6846, 0.6919], ["O", 0.6324, 0.5858, 0.88], ["Dy", 0.0312, 0.3762, 0.8304], ["O", 0.0946, 0.1363, 0.965], ["O", 0.907, 0.8462, 0.6967], ["O", 0.8563, 0.3355, 0.4824], ["Mg", 0.2672, 0.7649, 0.9375], ["O", 0.905, 0.1309, 0.5393], ["Dy", 0.0176, 0.2565, 0.5118], ["Dy", 0.2775, 0.2794, 0.5968], ["Dy", 0.2238, 0.5607, 0.884], ["O", 0.6933, 0.8264, 0.6197], ["O", 0.2096, 0.4453, 0.8325], ["Dy", 0.0237, 0.7719, 0.5151], ["O", 0.1849, 0.4472, 0.6098], ["Dy", 0.96, 0.6544, 0.825], ["O", 0.6101, 0.3721, 0.8288], ["O", 0.641, 0.3911, 0.9392], ["Dy", 0.7533, 0.8281, 0.7349], ["Mg", 0.8594, 0.1763, 0.8586], ["Dy", 0.6505, 0.5319, 0.7196], ["O", 0.6272, 0.1222, 0.763], ["Mg", 0.753, 0.3989, 0.7981], ["O", 0.3727, 0.3984, 0.4705], ["Dy", 0.7819, 0.7394, 0.5698], ["O", 0.8272, 0.5467, 0.9312], ["Dy", 0.0504, 0.1168, 0.6743], ["O", 0.0786, 0.6057, 0.9679], ["O", 0.115, 0.1512, 0.4683], ["O", 0.4139, 0.6419, 0.8718], ["O", 0.7182, 0.9826, 0.6996], ["O", 0.3453, 0.6824, 0.5093], ["O", 0.4251, 0.8167, 0.9443], ["O", 0.9387, 0.0231, 0.7774], ["Dy", 0.4972, 0.7896, 0.5086], ["O", 0.3904, 0.8984, 0.4715], ["O", 0.1655, 0.2274, 0.647], ["O", 0.0285, 0.9276, 0.6343], ["O", 0.8654, 0.652, 0.5113], ["O", 0.646, 0.1109, 0.4775], ["O", 0.1389, 0.6431, 0.5528], ["O", 0.808, 0.5373, 0.8272], ["Dy", 0.4921, 0.5391, 0.9268], ["Dy", 0.4685, 0.7414, 0.7528], ["O", 0.6924, 0.343, 0.6227], ["Dy", 0.464, 0.282, 0.5174], ["Mg", 0.4749, 0.8008, 0.8868], ["O", 0.8858, 0.7702, 0.8752], ["O", 0.4288, 0.1756, 0.8234], ["Dy", 0.2765, 0.7576, 0.5727], ["O", 0.7318, 0.0859, 0.9584], ["Dy", 0.6889, 0.0094, 0.9], ["O", 0.3165, 0.6031, 0.9434], ["O", 0.5825, 0.6034, 0.7836], ["O", 0.969, 0.0409, 0.8671], ["O", 0.744, 0.0226, 0.8375], ["O", 0.3742, 0.1458, 0.4833], ["O", 0.1576, 0.1596, 0.5557], ["Dy", 0.0304, 0.5108, 0.5827], ["O", 0.0539, 0.8229, 0.8173], ["Mg", 0.2897, 0.0397, 0.7433], ["O", 0.4059, 0.1472, 0.727], ["O", 0.4142, 0.898, 0.5563], ["O", 0.8987, 0.8843, 0.5603], ["O", 0.6188, 0.7269, 0.7098], ["O", 0.6053, 0.5429, 0.6523], ["Dy", 0.5321, 0.488, 0.5875], ["O", 0.7692, 0.3788, 0.742], ["O", 0.8643, 0.2746, 0.8103], ["O", 0.1978, 0.9717, 0.7848], ["O", 0.2125, 0.7255, 0.6338], ["Dy", 0.2536, 0.8274, 0.8239], ["O", 0.4266, 0.6427, 0.5993], ["O", 0.1569, 0.897, 0.5435], ["O", 0.4124, 0.391, 0.6308], ["O", 0.3925, 0.3918, 0.9727], ["Dy", 0.5217, 0.0188, 0.5987], ["O", 0.6188, 0.6378, 0.9671], ["Mg", 0.3557, 0.0553, 0.867], ["O", 0.1419, 0.8718, 0.9518], ["O", 0.7228, 0.2245, 0.8892], ["O", 0.4545, 0.9038, 0.65], ["Dy", 0.5308, 0.0234, 0.7035], ["O", 0.3962, 0.9066, 0.7345], ["O", 0.0848, 0.436, 0.5099], ["Dy", 0.0533, 0.8726, 0.8911], ["Dy", 0.6866, 0.7063, 0.8269], ["Dy", 0.5361, 0.2526, 0.8734], ["Dy", 0.256, 0.5169, 0.5144], ["Mg", 0.8794, 0.9237, 0.8238], ["Dy", 0.227, 0.513, 0.7656], ["Dy", 0.7802, 0.997, 0.5186], ["O", 0.8843, 0.3922, 0.567], ["Mg", 0.291, 0.292, 0.8317], ["Dy", 0.2936, 0.0363, 0.5285], ["O", 0.8746, 0.3404, 0.9715], ["O", 0.5299, 0.0666, 0.8831], ["Dy", 0.7971, 0.218, 0.5898], ["Mg", 0.7477, 0.2491, 0.9475], ["O", 0.4061, 0.1502, 0.5678], ["O", 0.2997, 0.1991, 0.8938], ["O", 0.6847, 0.8292, 0.5157], ["O", 0.7003, 0.5719, 0.5751], ["O", 0.0294, 0.535, 0.8722], ["O", 0.9038, 0.1125, 0.6274], ["Dy", 0.9959, 0.457, 0.9323], ["O", 0.3189, 0.6661, 0.788], ["O", 0.8588, 0.8373, 0.9665], ["O", 0.189, 0.9954, 0.8695], ["O", 0.4133, 0.9042, 0.8431], ["O", 0.9707, 0.2979, 0.8892], ["Mg", 0.1216, 0.3811, 0.6604], ["O", 0.1345, 0.2176, 0.8295], ["O", 0.6435, 0.8253, 0.8858], ["O", 0.6005, 0.6233, 0.4801], ["O", 0.133, 0.7594, 0.7117], ["Dy", 0.8195, 0.9485, 0.6463], ["Dy", 0.2846, 0.8412, 0.6832], ["Dy", 0.7422, 0.4434, 0.8826], ["O", 0.1916, 0.7463, 0.8819], ["Dy", 0.028, 0.7521, 0.6566], ["O", 0.9582, 0.2322, 0.7158], ["O", 0.5476, 0.1277, 0.6503], ["O", 0.6923, 0.0647, 0.5744], ["Dy", 0.5679, 0.0073, 0.8132], ["O", 0.9312, 0.9142, 0.4812], ["O", 0.3708, 0.3968, 0.7861], ["O", 0.2031, 0.4749, 0.7]]}, "definitions": "The barrier for holes is the channel's valence edge less the insulator's, and that for electrons is the insulator's conduction edge less the channel's. By our own rule, the glass's valence edge passes over one filled level for every 20 anions, which in oxides usually puts it 0.2 to 0.7 eV under the highest, and with nitrogen can put it further. Its conduction edge passes over up to as many empty levels that are spread over fewer than ten atoms.", "run_times": ["r²SCAN and HSE06 on the channel's crystal in our DFT code (8 atoms): 28 s on 16 vCPUs (AMD EPYC).", "melt, quench and vibrations of the glass with PET-MAD, 6 runs (96 atoms): 2,315 to 2,962 s each on 4 vCPUs (AMD EPYC).", "r²SCAN relaxation of the glass in our DFT code, 6 runs (96 atoms): 80 to 726 s each on 16 vCPUs (AMD EPYC, Intel Xeon).", "levels of the glass in our DFT code, once with HSE06 and twice with dielectric-dependent PBE0, 6 runs (96 atoms): 178 to 301 s each on 16 vCPUs (AMD EPYC, Intel Xeon).", "melt and quench of the insulator on the channel with PET-MAD, 10 runs (244 atoms): 719 to 1,445 s each on 16 vCPUs (AMD EPYC, Intel Xeon).", "r²SCAN relaxation of the stack in our DFT code, 10 runs (244 atoms): 234 to 783 s each on 16 vCPUs (AMD EPYC, Intel Xeon)."]}